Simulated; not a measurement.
{"formula": "Ti2Pd3Al", "space_group": "P2/m", "property": "electric field gradients and quadrupole couplings", "method": {"name": "r²SCAN", "program": "our DFT code", "known_error": "In our tests on 74 crystals, none a known magnet or with a U, 83 quadrupole couplings lay typically 10% from the measured ones, but small ones can be far off, and in four salts with nearly degenerate d orbitals Fe's Mössbauer splittings were mostly 1.6 to 3 times too large."}, "notes": ["The gradients are for atoms at rest. Vzz is the tensor's principal value of largest size. A coupling is the size of eQVzz/h, for the isotope's tabulated quadrupole moment Q (Stone, IAEA, INDC(NDS)-0833, 2021). A site's number counts its element's sites in the structure's order.", "The gradients are those of the magnetic state, whose order, uneven filling of the orbitals or slight distortion can give a site a gradient or an asymmetry that the structure's symmetry forbids. Where it makes a site's atoms differ, the largest is given. An NQR line leaves out the hyperfine field of that order, which would split it.", "The remaining notes are on the crystal's structure and ground state.", "r²SCAN can give a metal moments that are too large, or that the real one lacks, and can choose the wrong order."], "caution": "Some of these results are doubtful; see the notes after them.", "structure": {"cell": {"a": 4.602, "b": 2.879, "c": 7.184, "beta": 107.9}, "sites": [["Ti", "2m", 0.1193, 0, 0.3521], ["Pd", "1b", 0, 0.5, 0], ["Pd", "2n", 0.4122, 0.5, 0.692], ["Al", "1d", 0.5, 0, 0]], "relaxed_in": "r²SCAN", "starting_structure": "a calculated one from the Alexandria database"}, "values": {"sites": {"Ti": {"Vzz_1e21_V_per_m2": -1.24, "asymmetry": 0.26, "isotope": "49Ti", "quadrupole_coupling_size_MHz": 7.4, "highest_NQR_line_MHz": 1.58}, "Pd1": {"Vzz_1e21_V_per_m2": -3.65, "asymmetry": 0.68, "isotope": "105Pd", "quadrupole_coupling_size_MHz": 58.3, "highest_NQR_line_MHz": 16.2}, "Pd2": {"Vzz_1e21_V_per_m2": -3.28, "asymmetry": 0.94, "isotope": "105Pd", "quadrupole_coupling_size_MHz": 52.3, "highest_NQR_line_MHz": 14.0}, "Al": {"Vzz_1e21_V_per_m2": -1.37, "asymmetry": 0.31, "Vzz_axis": "along c", "isotope": "27Al", "quadrupole_coupling_size_MHz": 4.87, "highest_NQR_line_MHz": 1.44}}}, "ground_state": {"method": "r²SCAN", "program": "our DFT code", "energy_above_hull_meV_per_atom": 22, "magnetic_order": "ferromagnetic", "kind_of_order_is_decided_in_this_method": false}, "notes_on_the_results": {"notes": ["By Löwdin's projections, Al's p orbital along the axis of Vzz holds 0.92 electrons, and the two across it 0.80 each on average. These counts move charge from anions to cations, so they compare only between sites with like neighbours, and to about 0.03 electron. In our tests an imbalance of under 0.2 electron followed the gradient poorly.", "The gradient at Pd1 and Pd2 is what is left of large parts that cancel. In our repeats of gradients over 0.3 × 10²¹ V/m² that passed our other checks, our DFT code's and VASP's sizes differed by over a quarter at 3 of 36 sites of Pd and 12 of 55 of Pt.", "At Ti, Pd1 and Pd2, a coarser mesh of k-points may change the gradient by up to a quarter, or by 0.04 × 10²¹ V/m² where it is small.", "Where the asymmetry is near 1, Vzz's sign and axis say little.", "The remaining notes are on the crystal's structure and ground state.", "The crystal's relaxation began in space group Cmmm with 6 atoms in the primitive cell, and didn't keep that symmetry."]}, "run_times": {"this_property": ["Our DFT code, r²SCAN single point with electric field gradients (12 atoms, 1,152 k-points, spin-polarised): 6.7 min on 16 vCPUs (Intel Xeon).", "Our DFT code, r²SCAN single point with electric field gradients (12 atoms, 486 k-points, spin-polarised): 2.8 min on 4 vCPUs (Intel Xeon).", "Our DFT code, r²SCAN single point (12 atoms, 486 k-points, spin-polarised): 3.8 min on 4 vCPUs (Intel Xeon).", "Together these used 2.2 vCPU-hours."]}}